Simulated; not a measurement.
{"formula": "Ca2HgAs2", "space_group": "Cmc2_1", "property": "Bader charges", "method": {"name": "r²SCAN+rVV10, with Bader's analysis of the density", "program": "our DFT code", "known_error": "In our tests on over 100 crystals, our DFT code's and VASP's mean charges of an element differed by 0.01 e in the median, and by about 0.3 e at most, in perchlorates, where our DFT code's match a calculation with all the electrons."}, "notes": ["Sites are numbered by element in the order of the structure's list, and are given only where an element's atoms differ by 0.05 e or more.", "A Bader charge is not an oxidation state: in a salt it's usually smaller, and in an alloy it also counts how the atoms share the space.", "Our own script averages the atoms' charges, and gives any maximum of the density on a bond between two like atoms of a non-metal or metalloid to those atoms.", "The values leave out spin–orbit coupling.", "The remaining notes are on the crystal's structure and ground state.", "Without spin–orbit coupling, a narrow gap in r²SCAN+rVV10 of a compound of Sb, Te, Hg or Tl can be too wide as well as too narrow."], "values": {"mean_charges_e": {"Ca": 1.43, "Hg": -0.24, "As": -1.31}, "charges_of_unlike_sites_e": {"As1": -1.23, "As2": -1.39}, "mean_basin_volumes_Å3": {"Ca": 14.5, "Hg": 26.1, "As": 34.7}}, "structure": {"cell": {"a": 4.297, "b": 16.412, "c": 7.06}, "sites": [["Ca", "4a", 0, 0.0303, 0], ["Ca", "4a", 0, 0.1993, 0.3468], ["Hg", "4a", 0, 0.4007, 0.1673], ["As", "4a", 0, 0.1813, 0.7824], ["As", "4a", 0, 0.4335, 0.7853]], "relaxed_in": "r²SCAN+rVV10", "starting_structure": "a calculated one, made by putting other elements into a structure from the Materials Project or the Crystallography Open Database and relaxing it with the learned potential PET-OMat"}, "ground_state": {"method": "r²SCAN+rVV10", "program": "our DFT code", "energy_above_hull_meV_per_atom": 0, "magnetic_order": "none"}, "run_times": {"this_property": ["Our DFT code, r²SCAN+rVV10 single point with Bader charges (10 atoms, 162 k-points): 63 s on 4 vCPUs (Intel Xeon)."]}}